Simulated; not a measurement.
{"formula": "MgPd2PtO6", "space_group": "Cmmm", "property": "lattice thermal conductivity", "of": {"temperature_K": 300}, "method": {"name": "the phonons' Boltzmann equation with three-phonon, four-phonon and isotope scattering but none by electrons, and wave-like tunnelling between branches, on forces from r²SCAN", "program": "The DFT code, phono3py 4.13 and FourPhonon 1.3, with our own scripts for the force constants", "known_error": "In our test of r²SCAN near 300 K on 44 crystals that are bonded in three dimensions, it lay typically 13% above single crystals' measured values and 50% above polycrystals', and one in ten was off by a factor of 2. None of those was a metal or a magnet, or held hydrogen."}, "notes": ["The conductivity is a mean over directions, for the perfect lattice as it is at 0 K, whether or not that survives to this temperature.", "The force constants were fitted to the forces in 128 randomly displaced supercells, without the long-range forces of Born charges, which need a gap.", "In r²SCAN the crystal has no gap, or one of under 0.1 eV. Heat that electrons carry, which is most of a good metal's, is left out, and so is their scattering of phonons. In our test, InAs, InSb and black phosphorus, whose calculated gaps are under 0.1 eV, came within 13% of their measured conductivities. Cu, TiC and θ-TaN came within 15% of the lattice's part in published calculations that have that scattering, but W was 4 times as high. Al was about 2 to 3.5 times as high as published even without it. TiN, HfN, TaC and NbC, which were checked for their high values, were 4 to 9 times as high as published lattice parts.", "The strongest bonds set the cubic forces' share, which says little of a loosely held atom.", "The carriers' medians are weighted by the heat that each mode carries, and that of the free path needn't be the product of the other two. These medians follow whichever modes still carry the heat, so more scattering can raise them.", "Branches are counted from the lowest at each wavevector.", "The phonons' mesh has 910 wavevectors, and a listed mode's share of the heat is that of all its equivalent wavevectors together. The modes nearest Γ also stand for the longer waves that the mesh misses, so their shares, and those of the lowest frequencies, depend on the mesh.", "Tunnelling between branches is in the conductivity, and is left out of the shares of the heat and of the medians.", "The grains' walls are taken to scatter every phonon. The values by axis within one grain include tunnelling.", "The crystal is taken as perfectly ordered, and any mixing of its elements on one kind of site, as in a solid solution, would usually lower the conductivity, and greatly if their masses differ widely.", "An element's sites are numbered in the order in which the structure lists them.", "The heat capacity and the diffusivity too are the vibrations' alone.", "The supercells' electrons are smeared by 0.2 eV, which weakens any anomaly that comes from the Fermi surface.", "Wavevectors q are in the reciprocal axes of the conventional cell. After ≡ comes the shortest equivalent one.", "The values leave out spin–orbit coupling."], "caution": "The crystal's structure or ground state is in some doubt; see the notes after the results.", "structure": {"cell": {"a": 7.094, "b": 9.887, "c": 3.153}, "sites": [["Mg", "2a", 0, 0, 0], ["Pd", "4f", 0.25, 0.25, 0.5], ["Pt", "2b", 0.5, 0, 0], ["O", "4j", 0, 0.149, 0.5], ["O", "8p", 0.2101, 0.3737, 0]], "relaxed_in": "r²SCAN", "starting_structure": "a calculated one from the Open Quantum Materials Database"}, "values": {"conductivity_W_per_m_K": 25, "conductivity_by_axis_W_per_m_K": {"a": 28, "b": 21, "c": 27}, "isotopically_pure_conductivity_W_per_m_K": 26, "conductivity_in_100_nm_grains_W_per_m_K": 12, "conductivity_by_axis_within_one_100_nm_grain_W_per_m_K": {"a": 11, "b": 10, "c": 15}, "frequency_below_which_heat_is_carried_in_100_nm_grains_cm-1": {"50%": 110, "90%": 324}, "percent_of_heat_by_the_lowest_three_branches_in_100_nm_grains": 59, "lattice_thermal_diffusivity_mm2_per_s": 9.1, "isochoric_heat_capacity_MJ_per_m3_K": 2.75, "heat_carriers": {"median_free_path_nm": 120, "median_speed_km_per_s": 3.2, "median_lifetime_ps": 32, "percent_of_heat_capacity_that_carries_half_the_heat": 0.98}, "frequency_below_which_heat_is_carried_cm-1": {"50%": 71, "90%": 219}, "percent_of_heat_by_frequency_cm-1": {"0 to 50": 32, "50 to 100": 36, "100 to 150": 14, "150 to 200": 6, "200 to 250": 4, "250 to 300": 3, "300 to 350": 1, "over 350": 4}, "percent_of_heat_by_branch": {"1": 25, "2": 28, "3": 25, "4": 4, "5": 2, "6": 2, "7 to 30": 15}, "modes_that_carry_the_most_heat": [{"branch": 1, "at": "q = (1/7, 0, 0)", "equivalent_wavevectors": 2, "frequency_cm-1": 20, "speed_km_per_s": 3.0, "lifetime_ps": 1100, "percent_of_heat": 5.5}, {"branch": 2, "at": "q = (0, 0, 1/13)", "equivalent_wavevectors": 2, "frequency_cm-1": 24, "speed_km_per_s": 2.9, "lifetime_ps": 550, "percent_of_heat": 3.4}, {"branch": 3, "at": "q = (0, 1/5, 0)", "equivalent_wavevectors": 2, "frequency_cm-1": 44, "speed_km_per_s": 6.5, "lifetime_ps": 120, "percent_of_heat": 2.7}, {"branch": 3, "at": "q = (1/7, 0, 1/13)", "equivalent_wavevectors": 4, "frequency_cm-1": 60, "speed_km_per_s": 5.4, "lifetime_ps": 84, "percent_of_heat": 2.7}, {"branch": 2, "at": "q = (1/7, 1/5, 0)", "equivalent_wavevectors": 4, "frequency_cm-1": 33, "speed_km_per_s": 3.5, "lifetime_ps": 170, "percent_of_heat": 2.1}, {"branch": 3, "at": "q = (0, 0, 1/13)", "equivalent_wavevectors": 2, "frequency_cm-1": 45, "speed_km_per_s": 5.1, "lifetime_ps": 100, "percent_of_heat": 1.9}, {"branch": 3, "at": "q = (1/7, 0, 0)", "equivalent_wavevectors": 2, "frequency_cm-1": 43, "speed_km_per_s": 6.3, "lifetime_ps": 83, "percent_of_heat": 1.8}, {"branch": 2, "at": "q = (1/7, 1/5, 1/13)", "equivalent_wavevectors": 8, "frequency_cm-1": 42, "speed_km_per_s": 3.2, "lifetime_ps": 88, "percent_of_heat": 1.7}], "heat_capacity_weighted_anharmonic_linewidth_percent_of_frequency": 1.4, "cubic_forces_at_classical_thermal_displacements_percent_of_harmonic": 13, "four_phonon_percent_of_heat_carrying_phonons_scattering": 9, "tunnelling_percent_of_conductivity": 1}, "ground_state": {"method": "r²SCAN", "program": "dft", "energy_above_hull_meV_per_atom": 39, "magnetic_order": "none"}, "notes_on_the_results": {"notes": ["The conductivity would be 14% higher without four-phonon scattering, and 1% lower in the relaxation-time approximation.", "Our own correction for the longest sound waves, which phono3py's mesh samples poorly, gives 13% of the conductivity.", "By the fitted force constants, the lowest optical mode at Γ is 143 cm⁻¹, moving the atoms mostly along c, with 61% of its kinetic energy on Pt and 27% on Pd; and the lowest mode of the waves that double the cell, at the zone-boundary point q = (1, 0, 0) ≡ (0, 1, 0), is 61 cm⁻¹, with 67% of its kinetic energy on Pd and 33% on O (25% on O2). A mode can be low because its atoms are heavy, so these shares needn't show which atom is held most loosely.", "A separate calculation of its harmonic spectrum, by frozen waves, found no imaginary mode at its own wavevectors.", "The remaining notes are on the crystal's structure and ground state.", "In r²SCAN, a gap as narrow as this crystal's is often half the real one, or less.", "Spin–orbit coupling takes the ground state's density of states at the Fermi level from 0.00 to 0.06 per eV per atom."]}, "run_times": {"this_property": ["Drawing of randomly displaced supercells: 2 s on 4 vCPUs (AMD EPYC).", "r²SCAN single point, 132 runs: from 8 s (30 atoms, 48 k-points) to 44 s (50 atoms, 80 k-points) on 16 vCPUs, summing to 44 min.", "phono3py and FourPhonon, phonon Boltzmann transport with three-phonon scattering and randomly sampled four-phonon processes, after a fit of force constants to given forces (10 atoms, 910 three-phonon q-points): 4.7 min on 16 vCPUs (AMD EPYC).", "Together these used 13 vCPU-hours."]}}